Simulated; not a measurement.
{"formula": "NiRuGa2", "space_group": "P4/mmm", "property": "relaxed structure and formation energy", "method": {"name": "r²SCAN", "program": "dft", "known_error": "On alloys and other crystals with few anions or none in our tests, it missed measured formation enthalpies by 0.05 eV per atom and volumes by 1.5% on average. Its competing phases and elements may have used any of our builds. Put on one zero, their energies agreed within 0.13 meV per atom in nine of ten, but about one magnetic run in fifty ended in another state."}, "notes": ["A learned potential took the relaxation's first steps, and DFT finished it. No distortion of lower symmetry was looked for, except any that an order of spins or orbitals brings, so the crystal may be unstable against one.", "The hull is built from a list of measured and predicted phases of these elements, in the same method. Most of those were relaxed by a learned potential and then loosely by DFT, which in a few left the potential's cell as it was.", "In our tests the cohesive energies of 22 transition metals missed by 0.4 eV per atom on average, and a compound carries its elements' errors in proportion.", "The states at the Fermi level are averaged over about 0.1 eV.", "The formation energy is relative to ferromagnetic fcc Ni, hcp Ru and α-Ga."], "caution": "Some of these results are doubtful; see the notes after them.", "structure": {"cell": {"a": 4.099, "c": 3.038}, "sites": [["Ni", "1a", 0, 0, 0], ["Ru", "1c", 0.5, 0.5, 0], ["Ga", "2e", 0, 0.5, 0.5]], "relaxed_in": "r²SCAN", "before_relaxation": {"source": "a calculated one from the Open Quantum Materials Database", "space_group": "P4/mmm", "cell": {"a": 4.15, "c": 3.063}, "sites": [["Ni", "1a", 0, 0, 0], ["Ru", "1c", 0.5, 0.5, 0], ["Ga", "2e", 0, 0.5, 0.5]]}}, "values": {"formation_energy_eV_per_atom": -0.397, "energy_above_hull_meV_per_atom": 10, "cohesive_energy_eV_per_atom": 4.55, "band_gap_eV": 0.0, "states_at_fermi_level_per_eV_per_atom": 0.34, "unenhanced_sommerfeld_coefficient_mJ_per_K2_per_mol_of_atoms": 0.8, "density_g_per_cm3": 9.73, "volume_Å3_per_atom": 12.76, "magnetic_order": "none", "dimensions_of_bonding": 3, "is_polar": false, "nearest_neighbours_Å": {"Ni–Ga": 2.55, "Ru–Ga": 2.55}, "neighbours": {"Ni": "8 Ga at 2.55 Å and 4 Ru at 2.90 Å", "Ru": "8 Ga at 2.55 Å, 4 Ni at 2.90 Å and 2 Ru at 3.04 Å", "Ga": "4 Ni at 2.55 Å, 4 Ru at 2.55 Å and 4 Ga at 2.90 Å"}, "shortest_distances_of_other_pairs_Å": {"Ni–Ni": 3.04}, "lowest_mixture_of_other_formulas": [{"formula": "NiRu2Ga3", "space_group": "Cmmm", "share_of_atoms": 0.75, "formation_energy_eV_per_atom": -0.408, "structure_is_by_analogy": true}, {"formula": "NiGa", "space_group": "P6/mmm", "share_of_atoms": 0.25, "formation_energy_eV_per_atom": -0.402, "structure_is_by_analogy": true}], "energy_above_that_mixture_meV_per_atom": 10}, "notes_on_the_results": {"notes": ["The NiGa in the mixture lies 41 meV per atom below a measured form, which is in space group Pm-3m (COD 1523760).", "Learned potentials relaxed some other structures of this formula and put them higher, and DFT didn't calculate them, so one may still be lower. The nearest is in space group Fm-3m, and is estimated to lie about 40 meV per atom higher.", "The relaxed crystal is itself among the listed phases, one from OQMD.", "No lower state came from starting with parallel or opposed spins. The first, coarse run had moments, which died in the relaxation."]}, "run_times": {"relaxation_and_ground_state": ["The learned potential PET-OMat, first guess at the structure, which DFT may not use (4 atoms): 7 s on 4 vCPUs (Intel Xeon).", "r²SCAN single point, 9 runs: from 4 s (4 atoms, 160 k-points, spin-polarised) to 18 s (8 atoms, 288 k-points, spin-polarised, light settings) on 4 vCPUs, summing to 73 s.", "r²SCAN relaxation, 3 runs (4 atoms, 6 steps): from 13 s (700 k-points, spin-polarised) to 19 s (3,840 k-points) on 4 vCPUs, summing to 46 s.", "r²SCAN single point with band energies (4 atoms, 882 k-points, bands at 373 k-points): 8 s on 4 vCPUs (Intel Xeon 6975P-C).", "Together these used 8.9 vCPU-minutes."]}}